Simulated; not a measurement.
{"formula": "Ta2B", "space_group": "I4/mcm", "property": "phonon-limited electrical resistivity", "method": {"name": "An attempt at harmonic phonons and their coupling to the electrons by linear response in PBEsol, with spin–orbit coupling", "program": "dft", "known_error": "In our tests on 16 heavy metals it gave 0.6 to 1.3 times the measured resistivities, and typically 0.85 times."}, "notes": ["The second relaxation has no spin–orbit coupling.", "It's in PBEsol since the DFT code's linear response in r²SCAN doesn't take spin–orbit coupling."], "values": {"resistivity_300K_microohm_cm": null}, "structure": {"cell": {"a": 5.787, "c": 4.865}, "sites": [["Ta", "8h", 0.1667, 0.6667, 0], ["B", "4a", 0, 0, 0.25]], "relaxed_in": "r²SCAN", "starting_structure": "a measured one from the Crystallography Open Database"}, "ground_state": {"method": "r²SCAN", "program": "dft", "energy_above_hull_meV_per_atom": 33, "magnetic_order": "none"}, "notes_on_the_results": {"notes": ["No value is given. In PBEsol it has an imaginary harmonic phonon, of 17.0i meV at Γ. The crystal may distort, or be held by its atoms' own motion, or the functional may be wrong. In that phonon, B has 94% of the atoms' mean square displacement. That displacement is 94% along c. Of the mean square motion between B and its nearest neighbours (B and Ta), 55% is along the bonds and the rest across them. The run stops at the first phonon past about 2.5i meV, so any that it hadn't reached may be more strongly imaginary. For the linear response, the crystal was first relaxed again in PBEsol, where its volume is 1.5% smaller."]}, "run_times": {"this_property": ["PBEsol single point, 2 runs (6 atoms): 4 s (5×5×5 k-mesh) and 6 s (1,008 k-points) on 4 vCPUs (AMD EPYC).", "PBEsol relaxation (6 atoms, 8×8×8 k-mesh, 6 steps): 7 s on 4 vCPUs (AMD EPYC).", "PBEsol+SOC DFPT electron–phonon coupling with its ground state, Boltzmann resistivity and Eliashberg equations, stopped early after an imaginary phonon (6 atoms, 6×6×6 k-mesh, 3×3×3 q-mesh): 56 s on 60 vCPUs (Intel Xeon).", "Together these used 57 vCPU-minutes."]}}